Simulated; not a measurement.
{"formula": "LiVO2", "space_group": "R-3m", "property": "sound speeds, the Debye temperature, and rough estimates of the thermal conductivity", "method": {"name": "Christoffel's equation for sound, starting from the crystal as relaxed in BLYP", "program": "dft", "run_in": "BLYP", "by_quantity": ["Debye temperature, longitudinal speed of sound, transverse speed of sound: BLYP, from the elastic constants"], "in_general": "The elastic constants, from strained cells in the ground state's own method, give the speeds and the Debye temperature. Cahill's model gives the conductivity of a glass, and Slack's formula a rough one for the crystal, with no scattering calculated and the anharmonicity guessed from Poisson's ratio. In our test on 51 measured crystals, with r²SCAN's elastic constants, Slack's was typically off by a factor of 2.6, either way. The ground state's own program gives the stresses. Our own scripts fit the elastic constants to them, and apply the published formulas.", "caveats": ["The ground state's runs didn't search the filling of the open d or f shell, so a state of lower energy, perhaps with a gap, may have been missed."]}, "values": {"longitudinal_sound_speed_of_a_polycrystal_in_km/s": 7.14, "shear_sound_speed_of_a_polycrystal_in_km/s": 4.05, "Debye_mean_of_the_sound_speeds_in_km/s": 4.41, "highest_sound_speed_in_any_direction_in_km/s": 8.01, "lowest_sound_speed_in_any_direction_in_km/s": 3.05, "acoustic_impedance_of_a_polycrystal_in_MRayl": 29.1, "Debye_temperature_from_the_elastic_constants_in_K": 628, "least_lattice_thermal_conductivity_at_300_K_by_Cahill's_model_in_W/(m_K)": 1.49, "lattice_thermal_conductivity_at_300_K_by_Slack's_formula_in_W/(m_K)": null}, "structure": {"cell": {"a": 2.911, "c": 14.966}, "sites": [["Li", "3a", 0, 0, 0], ["V", "3b", 0, 0, 0.5], ["O", "6c", 0, 0, 0.2444]], "relaxed_in": "BLYP", "starting_structure": "a calculated one from the Materials Project"}, "notes_on_the_results": {"notes": ["Sound, from the elastic constants by the DFT code's BLYP: in a polycrystal 7.14 km/s lengthwise and 4.05 in shear, from a bulk modulus of 119 GPa, a shear modulus of 66.8 GPa and a density of 4.08 g/cm³. Its acoustic impedance is 29.1 MRayl.", "The three waves' speeds in km/s are 7.96, 4.91 and 3.05 along a; 7.41, 3.22 and 3.22 along c. Over all directions they range from 3.05 to 8.01.", "Debye temperature: 628 K, from a mean speed of 4.41 km/s, which is over the single crystal's directions and weights the slowest waves most.", "Cahill's model gives 1.49 W/(m K) at 300 K for the conductivity that its lattice would have as a glass, which is roughly the least that it could have.", "In BLYP it is a metal, whose electrons carry and scatter heat, so Slack's estimate is left out."]}, "run_times": {"this_calculation": ["BLYP relaxation in a fixed cell for the elastic constants, 9 runs (16 atoms, 1,584 k-points, spin-polarised): from 2.7 min (6 steps) to 30 min (10 steps) on 16 vCPUs, summing to 1.7 h."]}}